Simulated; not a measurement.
{"formula": "Co5RhTe12", "space_group": "C2/m", "property": "band gap", "method": {"name": "HSE06, without phonons or spin–orbit coupling, but for the values that name the coupling", "program": "dft", "known_error": "In our tests HSE06 closed several narrow gaps, of up to 0.3 eV, and an optical one of 0.75 eV. A zero can also be false where the real crystal has a lower symmetry."}, "notes": ["The calculation keeps the crystal's symmetry, so it could miss a gap that needs orbitals or charges to order, or atoms to pair."], "structure": {"cell": {"a": 6.477, "b": 11.2, "c": 11.779, "beta": 100.57}, "sites": [["Co", "2a", 0, 0, 0], ["Co", "4g", 0, 0.3321, 0], ["Co", "4h", 0, 0.1666, 0.5], ["Rh", "2d", 0, 0.5, 0.5], ["Te", "4i", 0.1149, 0, 0.3805], ["Te", "4i", 0.2951, 0, 0.8852], ["Te", "8j", 0.133, 0.3274, 0.3805], ["Te", "8j", 0.206, 0.1664, 0.1159]], "relaxed_in": "r²SCAN+rVV10", "starting_structure": "a calculated one from the Alexandria database"}, "values": {"band_gap_eV": 0.0, "band_gap_with_spin_orbit_eV": 0.0}, "ground_state": {"method": "r²SCAN+rVV10", "program": "dft", "energy_above_hull_meV_per_atom": 42, "band_gap_eV": 0.0, "band_gap_with_spin_orbit_eV": 0.0, "magnetic_order": "none"}, "notes_on_the_results": {"notes": ["When HSE06 is made self-consistent with spin–orbit coupling, there is still no gap."]}, "run_times": {"this_property": ["HSE06 single point with band energies (18 atoms, 45 k-points, bands at 9 k-points): 66 s on 32 vCPUs (Intel Xeon).", "HSE06 single point (18 atoms, 45 k-points): 74 s on 32 vCPUs (Intel Xeon).", "r²SCAN+SOC single point with band energies (18 atoms, 63 k-points, with a search for the band edges over many further k-points): 93 s on 16 vCPUs (AMD EPYC).", "HSE06+SOC single point with band energies (18 atoms, 45 k-points, bands at 3 k-points): 33 min on 8 vCPUs (Intel Xeon).", "r²SCAN single point (18 atoms, 24 k-points): 25 s on 4 vCPUs (Intel Xeon).", "r²SCAN single point (18 atoms, 252 k-points): 40 s on 16 vCPUs (Intel Xeon).", "r²SCAN single point with band energies (18 atoms, 147 k-points, bands at 159 k-points): 62 s on 16 vCPUs (Intel Xeon).", "Together these used 6.5 vCPU-hours."]}}